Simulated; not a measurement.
{"formula": "Cu2GeTe3", "space_group": "Imm2", "property": "surface energy and work function", "of": {"face": "(1 0 1)", "terminations": ["2 Cu, with Ge at 0.08 Å beneath it as cut", "2 Te, with Te at 0.08 Å beneath it as cut"]}, "method": {"name": "r²SCAN+rVV10 on a slab", "program": "dft", "known_error": "In our r²SCAN tests, work functions were 0.2 eV too low on average and up to 0.7 (37 faces of 16 crystals), and five elements' mean surface energies within 21% of measurement; compounds' are untested."}, "notes": ["The surface stress is rough: in our test on one face of a metal, it went from 0.8 to 1.9 N/m with the mesh and the thickness.", "The cut breaks 4.4 Cu–Te (2.54 Å) and 2.2 Ge–Te (2.70 Å) bonds per nm², for the two new faces together.", "The slab's two sides differ, so its energy and stress are their means, and any pair of numbers is in the order of the terminations.", "The slab is bare and stoichiometric. A learned potential (PET-OMat) chose its cut and starting positions, from which r²SCAN+rVV10 relaxed it, with its middle held. A reconstruction may have been missed, and no other thickness was tried.", "The values leave out spin–orbit coupling.", "The remaining notes are on the crystal's structure and ground state.", "r²SCAN+rVV10 puts Cu's and Ag's filled d levels too high, so such a compound's gap is typically 0.6 to 1.1 eV too narrow, and can close."], "values": {"mean_surface_energy_J_per_m2": 0.44, "work_function_eV": [4.61, 5.48], "mean_tensile_surface_stress_averaged_over_directions_N_per_m": 0.3, "outer_atoms_move_out_from_slab_middle_A": [{"Cu": -0.64}, {"Te": -0.03}]}, "structure": {"cell": {"a": 4.27, "b": 12.586, "c": 5.89}, "sites": [["Cu", "4d", 0, 0.3325, 0], ["Ge", "2a", 0, 0, 0.0246], ["Te", "2b", 0, 0.5, 0.2435], ["Te", "4d", 0, 0.173, 0.2672]], "relaxed_in": "r²SCAN+rVV10", "starting_structure": "a calculated one from the Materials Project", "slab": {"atoms": 30, "thickness_A": 17.3, "surface_cell": {"a": 7.27, "b": 7.27, "gamma": 119.9}}}, "ground_state": {"method": "r²SCAN+rVV10", "program": "dft", "energy_above_hull_meV_per_atom": 15, "magnetic_order": "none"}, "run_times": {"this_property": ["The learned potential PET-OMat, first guess at the structure, which DFT may not use (6 atoms): 6 s on 4 vCPUs (AMD EPYC).", "The learned potential PET-OMat, screening and relaxations of candidate slabs, 3 runs (at most 112 atoms): from 21 s (1 face) to 4.9 min (14 faces) on 16 vCPUs, summing to 5.8 min.", "r²SCAN+rVV10 relaxation in a fixed cell, 4 runs (cell with vacuum): from 51 s (12 atoms, 63 k-points, 4 steps) to 7.1 min (30 atoms, 25 k-points, 5 steps) on 16 vCPUs, summing to 17 min.", "r²SCAN+rVV10 single point, 8 runs: from 40 s (6 atoms, 1,216 k-points) to 5.5 min (36 atoms, 52 k-points, cell with vacuum) on 16 vCPUs, summing to 17 min.", "Together these used 11 vCPU-hours.", "These runs were for 4 cuts of its faces together."]}}